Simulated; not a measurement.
{"formula": "K3Cd2PuO6", "space_group": "C2/m", "property": "relaxed structure and formation energy", "method": {"name": "r²SCAN", "program": "dft", "known_error": "On compounds of Pa to Cm in our tests, with or without rVV10, it missed over 50 measured formation enthalpies by 0.07 to 0.08 eV per atom and 147 volumes by 2.2% on average."}, "notes": ["The values with spin–orbit coupling rest on a further run, with no atom moved and the spins started along c. All the others leave it out. With Pa to Cm we haven't tested the coupling's effect on the formation energy against measurement, and it can differ much between functionals and between programs.", "The hull is built from a list of measured and predicted phases of these elements, in the same method. Most of those were relaxed by a learned potential and then loosely by DFT, which in a few left the potential's cell as it was.", "In our tests the cohesive energies of Th to Cm missed by up to 1 eV per atom.", "The density takes Pu's mass number as 244.", "A label such as K1 counts that element's sites, in the structure's order.", "The formation energy is relative to bcc K, hcp Cd, distorted δ-Pu (not its usual form, antiferromagnetic in r²SCAN, unlike the real metal) and O₂ molecules.", "Our list of phases has no other structure of this formula, so none was compared.", "A partly filled 5f shell has several states in r²SCAN, and a calculation can end in one that is up to 0.1 eV per atom above the lowest, with another gap and another ranking of the magnetic orders.", "The moments on plutonium are the spins alone, without the orbital moment, which opposes the spin and is usually as large or larger. The real moments on plutonium, and their order, may be quite different, or they may vanish.", "Plutonium has no stable isotope, so this crystal is radioactive.", "Its gap is called direct or indirect in the zone of the magnetic cell, which is twice as large as the crystal's primitive cell and folds its bands. r²SCAN puts the filled 5f levels of plutonium too high and the empty ones too low, so the real gap may be much wider than r²SCAN's, as it was by 1.5 to 2 eV in our tests of three dioxides.", "r²SCAN can choose the wrong magnetic order, or give one to a crystal that really has none."], "structure": {"cell": {"a": 5.869, "b": 10.213, "c": 6.464, "beta": 107.21}, "sites": [["K", "2a", 0, 0, 0], ["K", "4g", 0, 0.3233, 0], ["Cd", "4h", 0, 0.1665, 0.5], ["Pu", "2d", 0, 0.5, 0.5], ["O", "4i", 0.2614, 0, 0.6985], ["O", "8j", 0.2199, 0.3463, 0.6943]], "relaxed_in": "r²SCAN", "before_relaxation": {"source": "a calculated one from the Alexandria database", "space_group": "C2/m", "cell": {"a": 5.942, "b": 10.355, "c": 6.535, "beta": 107.28}, "sites": [["K", "2a", 0, 0, 0], ["K", "4g", 0, 0.3249, 0], ["Cd", "4h", 0, 0.1666, 0.5], ["Pu", "2d", 0, 0.5, 0.5], ["O", "4i", 0.2647, 0, 0.6979], ["O", "8j", 0.219, 0.3477, 0.6947]]}}, "values": {"formation_energy_eV_per_atom": -1.975, "energy_above_hull_meV_per_atom": 4, "cohesive_energy_eV_per_atom": 4.06, "band_gap_eV": 1.28, "gap_is_direct": false, "least_direct_gap_eV": 1.3, "density_g_per_cm3": 6.12, "volume_Å3_per_atom": 15.42, "magnetic_order": "antiferromagnetic", "kind_of_order_is_decided_in_this_method": true, "net_moment_μB_per_formula_unit": 0.0, "formation_energy_with_spin_orbit_eV_per_atom": -2.003, "band_gap_with_spin_orbit_eV": 1.27, "dimensions_of_bonding": 3, "is_polar": false, "nearest_neighbours_Å": {"Pu–O": 2.16, "Cd–O": 2.35, "K–O": 2.67}, "neighbours": {"K1": "6 O (4 at 2.67 and 2 at 2.81 Å) [KO₆ octahedron, angles 72 to 108°]", "K2": "6 O (2 at 2.67, 2 at 2.72 and 2 at 2.77 Å) [KO₆ octahedron, angles 71 to 106°]", "Cd": "6 O (2 at 2.35, 2 at 2.38 and 2 at 2.39 Å) [CdO₆ octahedron, angles 79 to 97°]", "Pu": "6 O (2 at 2.16 and 4 at 2.18 Å) [PuO₆ octahedron]", "O1": "1 Pu at 2.16 Å, 2 Cd at 2.39 Å and 3 K (2 at 2.72 and 1 at 2.81 Å)", "O2": "1 Pu at 2.18 Å, 2 Cd at 2.35 and 2.38 Å and 3 K (2 at 2.67 and 1 at 2.77 Å)"}, "shortest_distances_of_other_pairs_Å": {"K–K": 3.29, "Cd–Pu": 3.39, "Cd–Cd": 3.39, "K–Cd": 3.61, "K–Pu": 3.67}, "lowest_mixture_of_other_formulas": [{"formula": "K3PuO4", "space_group": "Cmmm", "share_of_atoms": 0.667, "formation_energy_eV_per_atom": -2.341, "structure_is_from": "OQMD"}, {"formula": "CdO", "space_group": "Fm-3m", "share_of_atoms": 0.333, "formation_energy_eV_per_atom": -1.257, "structure_is_from": "the Materials Project"}], "energy_above_that_mixture_meV_per_atom": 4}, "notes_on_the_results": {"notes": ["DFT reaches this structure both by itself and after a learned potential has taken the relaxation's first steps. No distortion of lower symmetry was looked for, except any that an order of spins or orbitals brings, so the crystal may be unstable against one.", "Through its 6 O, Cd shares edges with 3 Cd and 3 Pu. Through its 6 O, Pu shares edges with 6 Cd. That count leaves out K."]}, "run_times": {"relaxation_and_ground_state": ["The learned potential PET-OMat, first guess at the structure, which DFT may not use (12 atoms): 13 s on 4 vCPUs (AMD EPYC).", "r²SCAN single point, 5 runs (12 atoms): from 4 s (60 k-points, light settings) to 23 s (60 k-points, spin-polarised) on 4 vCPUs (AMD EPYC), summing to 75 s.", "r²SCAN single point, 15 runs (spin-polarised): from 8 s (24 atoms, 32 k-points, light settings) to 13 min (24 atoms, 120 k-points) on 16 vCPUs, summing to 23 min.", "r²SCAN relaxation, 3 runs (spin-polarised): from 31 s (12 atoms, 48 k-points, 4 steps) to 2.4 min (24 atoms, 32 k-points, 7 steps) on 16 vCPUs, summing to 5.0 min.", "r²SCAN single point with band energies, 3 runs (24 atoms, spin-polarised): from 43 s (18 k-points, bands at 12 k-points) to 5.2 min (120 k-points, bands at 108 k-points) on 16 vCPUs, summing to 10 min.", "r²SCAN+SOC single point with band energies (24 atoms, 18 k-points, bands at 12 k-points): 12 min on 16 vCPUs (Intel Xeon).", "Together these used 13 vCPU-hours."]}}